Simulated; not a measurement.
{"property": "capture of carriers at a defect's level", "host": "SiGe, ordered as zinc blende (the real alloy is random)", "formula": "SiGe", "space_group": "F-43m", "defect": "an interstitial W", "symbol": "W_i", "level": "(+1/0)", "series": ["Capture at the levels of W_i in SiGe, ordered as zinc blende (the real alloy is random)", "Capture at the (+1/0) level of W_i in SiGe, ordered as zinc blende (the real alloy is random), alone and with a neighbouring defect", "Capture at the (+1/0) level of interstitials in SiGe, ordered as zinc blende (the real alloy is random)", "Capture at the (+1/0) level of interstitial W, in several hosts"], "method": "Every value is calculated by DFT, and not measured, in our plane-wave PAW DFT code. Each is under its method's name: the screened hybrid HSE06; DD-r²SCAN, which is r²SCAN with a share of 1/ε∞ = 0.081 of unscreened exact exchange; the middle-range hybrid HISS; or plain r²SCAN, whose gap is too narrow. The cell has 216 sites, on r²SCAN's lattice, with a shifted 2×2×2 k-mesh and smooth cutoffs centred on 360 eV (HSE06 and HISS) and 390 eV (DD-r²SCAN and r²SCAN). The defect's runs and the band edges take large frozen cores for Ge. Each charge's start came from a search of many sites, shapes and spins in r²SCAN and HSE06. HSE06 relaxed those starts. To find two states that a downhill path joins, one charge's structure is then given the other charge and relaxed. Each method relaxed both states at those spins, and followed each along the line through the minima, with closed shells kept unpolarised. Lower electronic states were searched for at both minima's structures, and not at the other points. The points take a looser SCF tolerance than the default, which moved a test's energy by under 0.2 meV. Where the carrier leaves its orbital on the defect, the difference of the two curves is extended as a straight line. Levels have Kumagai and Oba's correction (Phys. Rev. B 89, 195205), and count from that method's own band edges. Cross-sections follow Alkauskas, Yan and Van de Walle (Phys. Rev. B 90, 075202), on each method's anharmonic curves. All take HSE06's electron–phonon coupling with the bands within 26 meV of the edge, uncorrected for the cell's charge, and a point charge's Sommerfeld factor at HSE06's harmonic mean mass. That analysis is by our own code. There is no spin–orbit coupling, dispersion term, vibrational entropy or narrowing of the gap by vibrations.", "lab_check": {"result": "This kind missed most of the marks that were set before it was compared with measurements. Only its levels passed. The figures are HSE06's, mostly for Si, Ge and GaN, and no gate oxide or silicon nitride was checked.", "levels": "Passed in HSE06 and DD-r²SCAN, and missed in the other two. 55 of 57 were found, and missed by 0.13 eV on average (10% of the gap), and by up to 0.67. DD-r²SCAN's missed by 0.13, HISS's by 0.18 and r²SCAN's by 0.28. Differences within a host missed by 0.14 eV, which is 90% of their mean size, though those over 0.2 eV had the right sign in 93% of pairs. The only three in oxides (Ga₂O₃ and ZnO) were all about 0.4 eV too shallow (34 to 71% of their depth). HSE06's gaps of GaN and AlN are 8% too narrow, and the other hybrids' 5 to 16% too wide. Oxides' gaps may be further off.", "relaxation_energies": "Missed. 20 were too large by 0.17 eV on average (53% of the measured mean), as an offset and not a factor, and the other hybrids' were larger still. In GaN about 0.07 eV of that comes from how the measured ones are defined. Changes within a host were good to 28%, and those over 0.1 eV had the right sign in 96% of pairs. Ten phonon energies were 37% too low, largely as they leave out the ions beyond the cell.", "light": "Missed. All 16 energies were too low, by 0.45 eV on average (17%; DD-r²SCAN's missed by 12% and HISS's by 11%) and by up to 1.3 in ZnO, though changes over 0.2 eV within a host all had the right sign. Ten widths in GaN were within 11% on average, but their order was unreliable.", "cross_sections": "Missed badly. 30 of 44 got a value. The 16 that release under three times their relaxation energy were off by a median factor of 10, and by up to 10⁵. The other 14 were off by a median factor of about 6,000, and by up to 10¹⁰ or more, nearly all too low, as were all 7 at attractive centres.", "barriers": "Missed. The cross-sections' own had a value for only 11, which missed by 0.02 eV on average, or as much as their size. Of the 16 classical barriers on the curves, 8 were under 0.1 eV, and the rest were 0.12 to 2.3 eV. So a high barrier or a small cross-section here doesn't show that the real capture is slow."}, "known_error": "A random sample, of 69 levels of 25 defects, was repeated in HSE06 in a cell about twice as large, at one k-point. In gaps over 2 eV the levels moved by 0.3% of the gap on average, the relaxation energies by 1.5% of their mean and the barriers by 5% of theirs. In narrower gaps those were 1.3%, 7% and 27%, the last mostly in a few cases. Cross-sections typically moved under twofold, but at worst by over 10⁵ (in Ge). By the later, fuller set of those repeats, about one in nine distances between the minima, and one in seven Huang–Rhys factors, moved by 10% or more. Searching 26 crossings in all coordinates changed their barriers by about 20% of their mean, and lowered 5 by over 0.1 eV. In a small cell, VASP's HSE06 repeated 172 sums of the two relaxation energies to 0.3% of their mean in the wider gaps, and to 0.5% in the narrower. In one more it ended in another electronic state, and was 55% higher. A barrier that rests on an extended curve is rough. Searching 47 defects again, with three times the random moves, found a state that was over 0.1 eV lower at 5 of their 154 stable charges (3%), all in oxides.", "definitions": "Q is the mass-weighted distance along the straight line from the higher charge's minimum (x = 0) to the lower's (x = 1). A charge's relaxation energy is its energy at the other's structure above its own minimum. Its phonon energy is from the cell's curvature along Q about that minimum, and its Huang–Rhys factor counts the phonons in its relaxation. A barrier on the curves is the least classical energy at which the two states meet, with the carrier at its band's edge. Tunnelling or a crossing off the line can make a real activation energy far lower, and a repulsive centre's field adds to it. Marcus's is (released − λ)²/4λ, for the mean relaxation energy λ, where the two are within twofold. A capture is inverted if it releases more than the final charge's relaxation energy. Light's energies are vertical ones, between the level and that band's edge. They're given where they lie in the gap and both charges keep the carrier on the defect, and don't show that it glows. A width is at half height, for a Gaussian. It takes one vibration along the line for all those in the cell, and so is narrower than they would give wherever soft and stiff ones both take part. A cross-section is for direct capture by many phonons alone, into one final structure, and is the coefficient over √(3kT/m), with the density-of-states mass. It leaves out capture through excited or hydrogen-like states, other vibrations, Auger capture and light, so a real one can be far larger. The carrier is taken to be in its band, though many oxides trap holes by themselves. A host's atom between the sites, with an empty site beside it, has sometimes just swung aside by about 1 Å, with its bonds whole. A small v is a vacancy.", "notes_with_values_in_HSE06_unless_they_name_another_method": ["Some of these results are doubtful; see the notes after them."], "band_gap_eV": {"HSE06": 1.09, "DD-r²SCAN": 1.1, "HISS": 1.35, "r²SCAN": 0.77}, "level_above_valence_band_eV": {"HSE06": 0.3, "DD-r²SCAN": 0.27, "HISS": 0.49, "r²SCAN": 0.1}, "distance_between_the_minima_u½Å": {"HSE06": 1.61, "DD-r²SCAN": 1.52, "HISS": 1.65, "r²SCAN": 1.43}, "longest_move_of_an_atom_Å": {"HSE06": 0.09, "DD-r²SCAN": 0.08, "HISS": 0.09, "r²SCAN": 0.08}, "states": [{"charge": 1, "net_spin_μB": 1, "structure_in_HSE06": "One W lies between the sites, with 4 Si at 2.45 to 2.54 Å and 6 Ge at 2.80 to 2.86 Å.", "relaxation_is_a_rough_one_from_an_extended_curve_in": "r²SCAN", "relaxation_energy_eV": {"HSE06": 0.09, "DD-r²SCAN": 0.09, "HISS": 0.11, "r²SCAN": 0.07}, "phonon_energy_meV": {"HSE06": 16, "DD-r²SCAN": 17, "HISS": 17, "r²SCAN": 17}, "Huang_Rhys_factor": {"HSE06": 5.6, "DD-r²SCAN": 5.1, "HISS": 6.2, "r²SCAN": 4.4}}, {"charge": 0, "net_spin_μB": 0, "structure_in_HSE06": "One W lies between the sites, with 4 Si at 2.45 Å and 6 Ge at 2.83 Å.", "relaxation_energy_eV": {"HSE06": 0.09, "DD-r²SCAN": 0.09, "HISS": 0.11, "r²SCAN": 0.08}, "phonon_energy_meV": {"HSE06": 19, "DD-r²SCAN": 19, "HISS": 19, "r²SCAN": 19}, "Huang_Rhys_factor": {"HSE06": 5.1, "DD-r²SCAN": 4.7, "HISS": 5.5, "r²SCAN": 4.1}}], "electron_capture": {"reaction": "W_i(+1) + e⁻ → W_i(0)", "centre": "attractive", "energy_released_eV": {"HSE06": 0.79, "DD-r²SCAN": 0.83, "HISS": 0.86, "r²SCAN": 0.67}, "barrier_rests_on_an_extended_curve_in": "r²SCAN", "barrier_on_the_curves_eV": {"HSE06": "not found, as the level stops moving", "DD-r²SCAN": "not found, as the level stops moving", "HISS": "not found, as the level stops moving", "r²SCAN": "0.8 to over 2.5, by where the extension begins"}, "Marcus's_barrier_eV": {"HSE06": 1.31, "DD-r²SCAN": 1.55, "HISS": 1.32, "r²SCAN": 1.17}, "emitted_light_eV": {"HSE06": 0.7, "DD-r²SCAN": 0.74, "HISS": 0.75, "r²SCAN": 0.59}, "its_width_at_0_K_eV": {"HSE06": 0.09, "DD-r²SCAN": 0.09, "HISS": 0.1, "r²SCAN": 0.09}, "absorbed_light_that_frees_the_carrier_eV": {"HSE06": 0.88, "DD-r²SCAN": 0.92, "HISS": 0.96}, "no_cross_section": "The curves give none."}, "hole_capture": {"reaction": "W_i(0) + h⁺ → W_i(+1)", "centre": "neutral", "energy_released_eV": {"HSE06": 0.3, "DD-r²SCAN": 0.27, "HISS": 0.49, "r²SCAN": 0.1}, "barrier_rests_on_an_extended_curve_in": "HSE06, DD-r²SCAN, HISS and r²SCAN", "barrier_on_the_curves_eV": {"HSE06": 0.14, "DD-r²SCAN": 0.11, "HISS": 0.46, "r²SCAN": 0.0}, "Marcus's_barrier_eV": {"HSE06": 0.12, "DD-r²SCAN": 0.09, "HISS": 0.35, "r²SCAN": 0.0}, "emitted_light_eV": {"HSE06": 0.21, "DD-r²SCAN": 0.18, "HISS": 0.39}, "its_width_at_0_K_eV": {"HSE06": 0.1, "DD-r²SCAN": 0.09, "HISS": 0.11}, "absorbed_light_that_frees_the_carrier_eV": {"HSE06": 0.39, "DD-r²SCAN": 0.36, "HISS": 0.6, "r²SCAN": 0.18}, "doubts_on_the_cross_section": "In HSE06 the capture releases over three times its relaxation energy, where one vibration gives far too little, and other routes usually take over.", "direct_multiphonon_cross_section_at_300_K_cm²": {"HSE06": 2.4e-16, "DD-r²SCAN": 5e-16, "HISS": 1.6e-19, "r²SCAN": 5.9e-15}, "its_range_among_the_hybrids_in_decades": 3.5, "in_HSE06": {"coupling_eV_per_u½Å": 0.012, "coupling_taken_at": "W_i(+1)", "Sommerfeld_factor_at_300_K": 1.0, "coefficient_at_300_K_cm³_per_s": 4.2e-09, "cross_section_cm²": {"150 K": 5e-17, "450 K": 5.6e-16}, "its_activation_energy_near_300_K_eV": 0.06}}, "agreement_between_methods": {"the_level_lies": {"in the gap's lower half": "HSE06, DD-r²SCAN, HISS and r²SCAN"}, "the_electron's_capture_is": {"inverted": "HSE06, DD-r²SCAN, HISS and r²SCAN"}, "the_hole's_capture_is": {"inverted": "HSE06, DD-r²SCAN, HISS and r²SCAN"}, "range_of_λ_among_the_hybrids_as_percent_of_its_mean": 19}, "atoms_in_HSE06": {"orbital_that_takes_the_carrier": "By Löwdin's projections at x = 0.5 and one k-point, which can make like atoms differ, it has 40% on W1 (mostly d), 9% on Ge1 (mostly p), 9% on Ge2 (mostly p), 9% on Ge3 (mostly p) and 6% on Ge7 (mostly p), and 7% on the half of the atoms that is furthest from the defect.", "bonds_and_near_distances_that_change_most_Å_from_+1_to_0": ["Si4–W1 2.537 → 2.449", "Ge1–Si1 2.521 → 2.448", "Si2–Ge2 2.521 → 2.448", "Ge3–Si3 2.521 → 2.448", "Ge6–W1 2.863 → 2.826", "Ge5–W1 2.863 → 2.826"], "columns": "atom | place at x = 0, in Å from the defect's middle | move to x = 1, in Å | moments at x = 0 and 1, in μB", "nearest_atoms": ["W1 | 0.00 0.00 0.00 | 0.00 0.00 0.00 | 0.43 0.00", "Si1 | 1.44 1.37 -1.44 | -0.02 0.05 0.02 | 0.03 0.00", "Si2 | -1.37 -1.44 -1.44 | -0.05 0.02 0.02 | 0.03 0.00", "Si3 | 1.44 -1.44 1.37 | -0.02 0.02 0.05 | 0.03 0.00", "Si4 | -1.46 1.46 1.47 | 0.05 -0.05 -0.05 | 0.03 0.00", "Ge1 | -0.03 2.80 0.03 | 0.03 0.03 -0.03 | 0.06 0.00", "Ge2 | -2.80 0.03 0.03 | -0.03 -0.03 -0.03 | 0.06 0.00", "Ge3 | -0.03 0.03 2.80 | 0.03 -0.03 0.03 | 0.06 0.00", "Ge4 | 0.01 -0.01 -2.86 | -0.01 0.01 0.04 | 0.01 0.00", "Ge5 | 2.86 -0.01 -0.01 | -0.04 0.01 0.01 | 0.01 0.00", "Ge6 | 0.01 -2.86 -0.01 | -0.01 0.04 0.01 | 0.01 0.00", "Ge7 | -2.85 2.85 2.85 | 0.05 -0.05 -0.05 | 0.05 0.00"]}, "curves_in_HSE06": {"columns": "x | Q in u½Å | the cell's energy in eV above its own minimum, of W_i(+1) | of W_i(0). Brackets mark a point that the curve leaves out, as one charge's electrons are changing their state there or before it, and a dash one that wasn't obtained.", "points": ["-6.73 | -10.82 | 2.627 | (2.833)", "-4.81 | -7.72 | 1.389 | (1.764)", "-2.90 | -4.66 | 0.553 | (0.968)", "-1.27 | -2.04 | 0.120 | 0.408", "0.00 | 0.00 | 0.000 | 0.094", "0.25 | 0.40 | 0.005 | 0.054", "0.50 | 0.80 | 0.022 | 0.025", "0.75 | 1.20 | 0.051 | 0.006", "1.00 | 1.61 | 0.092 | 0.000", "2.17 | 3.49 | (0.227) | 0.167", "3.17 | 5.10 | – | 0.639", "4.10 | 6.59 | – | 1.435", "5.01 | 8.05 | – | 2.638"]}, "host_crystal": {"primitive_cell_Å": ["2.7734 -2.7734 0.0000", "-2.7734 0.0000 -2.7734", "2.7734 2.7734 0.0000"], "supercell_matrix": [[3, 6, 3], [3, 0, 3], [3, 0, -3]], "nearest_image_Å": 16.6, "means_over_directions_in_HSE06": {"optical_permittivity": 12.37, "static_permittivity": 12.4}, "masses_of_one_band_and_valley_in_HSE06": {"electron": {"density_of_states": 0.33, "harmonic_mean": 0.26}, "hole": {"density_of_states": 0.46, "harmonic_mean": 0.16}}}, "notes_on_the_results": {"notes_with_values_in_HSE06_unless_they_name_another_method": ["In HSE06, DD-r²SCAN and HISS the level stops moving along the line before it reaches the conduction band. An excited state, which an extended curve may follow, or other motions could still take it there, so this doesn't show that electrons are captured slowly.", "In r²SCAN the range of the electron's barrier includes an extension from a point at which two orbitals seem to mix, which tends to be too high."]}, "run_times": ["HSE06 relaxation and search for lower electronic states in our DFT code, 3 runs (217 atoms): 34 to 50 s each on one H200.", "HSE06 in our DFT code: both charges' relaxations, the points of both curves, and the searches for lower electronic states (217 atoms): 306 s on one H200.", "HSE06 relaxation of the perfect supercell, and band edges in the primitive cell, in our DFT code (216 atoms): 20 s on one H200.", "HSE06 electron–phonon couplings with the band edges in our DFT code (217 atoms): 283 s on one H200.", "DD-r²SCAN in our DFT code: both charges' relaxations, the points of both curves, and the searches for lower electronic states (217 atoms): 489 s on one H200.", "DD-r²SCAN relaxation of the perfect supercell, and band edges in the primitive cell, in our DFT code (216 atoms): 28 s on one H200.", "HISS in our DFT code: both charges' relaxations, the points of both curves, and the searches for lower electronic states (217 atoms): 505 s on one H200.", "HISS relaxation of the perfect supercell, and band edges in the primitive cell, in our DFT code (216 atoms): 24 s on one H200.", "r²SCAN in our DFT code: both charges' relaxations, the points of both curves, and the searches for lower electronic states (217 atoms): 3,793 s on 32 vCPUs (AMD EPYC).", "r²SCAN relaxation of the perfect supercell, and band edges in the primitive cell, in our DFT code (216 atoms): 45 s on 32 vCPUs (AMD EPYC)."]}